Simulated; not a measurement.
{"formula": "C17H10AgF5N4O2", "space_group": "P-1", "property": "point defect", "of": {"defect": "S on F's site", "site": ["F", "2i", 0.3918, 0.665, 0.1962]}, "method": {"name": "HSE06 supercell at one k-point, with the atoms held where r²SCAN+rVV10 left them after a search in PBEsol, and corrected for its size", "program": "VASP 6.6.1, with our DFT code for the band gap and the permittivities, and pydefect 0.10.1 for the correction"}, "notes": ["Charges from +1 to −1 were calculated, in a supercell of 156 atoms whose images lie 10.8 Å apart. There, at one mean-value k-point, away from Γ, VASP relaxed eleven defect structures with PBEsol, and then, with r²SCAN+rVV10, the best at each charge that the defect held. A relaxation stops, often at its first step in the second functional, once it is predicted to gain under 4 meV more in the first or 8 meV in the second, and that gain is counted. One that runs out of steps may have up to 50 meV left. The size correction (after Kumagai and Oba) uses a static permittivity of 3.1 to 4.7 by axis. Of three sites it is on the one that is lowest at a charge of −1, by 0.05 and 0.27 eV in PBEsol. Its other charges were started only there, and on another site its levels may differ. Of the five sites that F has, only three were calculated.", "Only the nearest neighbours are listed, so longer bonds may be left out.", "The remaining notes are on the crystal's structure and ground state.", "r²SCAN+rVV10 puts Cu's and Ag's filled d levels too high, so such a compound's gap is typically 0.6 to 1.1 eV too narrow, and can close."], "caution": "Some of these results are doubtful; see the notes after them.", "structure": {"cell": {"a": 5.419, "b": 10.325, "c": 14.999, "alpha": 73.44, "beta": 87.53, "gamma": 83.77}, "sites": [["Ag", "2i", 0.1696, 0.0417, 0.3881], ["C", "2i", 0.0252, 0.3615, 0.0094], ["C", "2i", 0.0862, 0.3774, 0.5635], ["C", "2i", 0.1164, 0.5436, 0.4143], ["C", "2i", 0.1485, 0.586, 0.9347], ["C", "2i", 0.1706, 0.446, 0.9452], ["C", "2i", 0.1985, 0.6913, 0.6297], ["C", "2i", 0.2061, 0.4204, 0.4769], ["C", "2i", 0.2249, 0.811, 0.8236], ["C", "2i", 0.2452, 0.7846, 0.1863], ["C", "2i", 0.2658, 0.8386, 0.2726], ["C", "2i", 0.3011, 0.6755, 0.8659], ["C", "2i", 0.3329, 0.884, 0.0961], ["C", "2i", 0.3813, 0.8855, 0.7575], ["C", "2i", 0.4024, 0.6062, 0.6146], ["C", "2i", 0.4236, 0.3395, 0.4525], ["C", "2i", 0.4633, 0.3718, 0.1621], ["C", "2i", 0.4715, 0.2004, 0.498], ["O", "2i", 0.08, 0.9152, 0.2852], ["O", "2i", 0.4632, 0.8029, 0.3149], ["N", "2i", 0.1585, 0.8212, 0.5805], ["N", "2i", 0.3246, 0.8751, 0.516], ["N", "2i", 0.3231, 0.298, 0.2274], ["N", "2i", 0.4028, 0.1686, 0.2685], ["H", "2i", 0.044, 0.2542, 0.0147], ["H", "2i", 0.0468, 0.8599, 0.8379], ["H", "2i", 0.0566, 0.6565, 0.6818], ["H", "2i", 0.157, 0.2856, 0.6151], ["H", "2i", 0.2029, 0.5757, 0.3463], ["H", "2i", 0.298, 0.4028, 0.9012], ["H", "2i", 0.3311, 0.9921, 0.7233], ["H", "2i", 0.3444, 0.1475, 0.5498], ["H", "2i", 0.3818, 0.4746, 0.1303], ["H", "2i", 0.4188, 0.4997, 0.6534], ["F", "2i", 0.0109, 0.7606, 0.173], ["F", "2i", 0.1768, 0.9978, 0.0734], ["F", "2i", 0.3426, 0.8285, 0.0251], ["F", "2i", 0.3918, 0.665, 0.1962], ["F", "2i", 0.4409, 0.0831, 0.8937]], "relaxed_in": "r²SCAN+rVV10", "starting_structure": "a measured one from the Crystallography Open Database"}, "values": {"host_band_gap_eV": 2.82, "stable_charges": [1, 0, -1], "transition_levels": [{"charges": "+1/0", "above_valence_band_eV": 0.62, "below_conduction_band_eV": 2.2}, {"charges": "0/-1", "above_valence_band_eV": 1.7, "below_conduction_band_eV": 1.12}]}, "ground_state": {"method": "r²SCAN+rVV10", "program": "our DFT code", "energy_above_hull_meV_per_atom": 345, "magnetic_order": "none"}, "notes_on_the_results": {"notes": ["VASP then ran HSE06 on three of the defect's structures and on the perfect cell, with the atoms held. Those are the states that were stable in r²SCAN or might become so, and the hybrid hasn't tested any other charge. The valence-band top is the perfect cell's highest level, moved by r²SCAN's step from its k-point to the true top, and the gap of 2.8 eV is HSE06's by our DFT code.", "As the Fermi level rises through the gap, the defect's charge goes from +1 to 0, then −1. (+1/0) lies 0.62 eV above the valence-band top and 2.20 eV below the conduction-band bottom. (0/−1) lies 1.70 eV above the valence-band top and 1.12 eV below the conduction-band bottom.", "Counting from the valence-band top, the study from r²SCAN+rVV10's energies, in the same gap, has (+1/0) at 0.24 eV; (0/−1) at 1.76 eV.", "At a charge of −1, it has 1 C at 1.76 Å, where F had 1 C at 1.37 Å, and lies 0.7 Å off the site, and 2 F atoms have moved 0.9 Å off their sites. At a charge of 0, with one unpaired electron and 66% of the atoms' spin on one S, it has 1 C at 1.72 Å, where F had 1 C at 1.37 Å, and lies 1.0 Å off the site, and 2 F atoms have moved 0.9 to 1.1 Å off their sites. At a charge of +1, it has 1 O at 1.74 Å and 1 C at 1.80 Å, where F had 1 C at 1.37 Å, and lies 0.8 Å off the site.", "At a charge of 0, HSE06 leaves a force of 0.9 eV/Å, net of any in the perfect cell, on an atom, so that state might gain up to some tenths of an eV by relaxing.", "In the study in r²SCAN, the last hole at a charge of +1 is bound hardly more deeply, if at all, than one that traps itself in the perfect crystal, which gains 0.45 eV with its self-interaction avoided. So it may belong or pass to the host, and that charge may not be stable. HSE06 often makes so wide a gap too narrow, by a few tenths of an eV or, in the widest, by over 2 eV, so levels may lie further from one edge or both than is given, and one just inside the true gap may be missed.", "The remaining notes are on the crystal's structure and ground state.", "Its volume ends 7% smaller than in the measured structure from which it began. The calculation leaves out thermal and zero-point expansion."], "on_the_method": {"known_error": "Only two deep acceptors' levels were checked, which were 0.06 and 0.13 eV deeper than measured."}}, "run_times": {"this_property": ["Our DFT code, r²SCAN single point, 2 runs (78 atoms): 12 s (18 k-points) and 31 s (60 k-points) on 16 vCPUs (AMD EPYC).", "Our DFT code, r²SCAN single point with band energies, 3 runs (78 atoms): from 19 s (30 k-points, bands at 4 k-points) to 37 s (18 k-points, bands at 57 k-points) on 16 vCPUs, summing to 84 s.", "Our DFT code, HSE06 single point (78 atoms, 8 k-points): 3.4 min on 32 vCPUs (Intel Xeon).", "Our DFT code, r²SCAN DFPT Γ-point phonons, permittivity and Born charges with their ground state (78 atoms, 24 k-points, further k-points of its own for the field's response): 9.3 min on 16 vCPUs (AMD EPYC).", "pydefect, finite-size charge corrections, 12 runs: 2 to 3 s each on 4 vCPUs, summing to 27 s.", "Its runs, timed or not, include those on the perfect crystal, and the semilocal search for the defect's structures."]}}